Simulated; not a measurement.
{"formula": "Ba5AuI5", "space_group": "C2/m", "property": "band gap", "method": {"name": "HSE06, without phonons or spin–orbit coupling", "program": "dft", "known_error": "In our tests HSE06 left no gap in two magnets that are measured to have one of about 1 eV or more."}, "notes": ["The calculation keeps the crystal's symmetry, so it could miss a gap that needs orbitals or charges to order, or atoms to pair.", "The remaining notes are on the crystal's structure and ground state.", "Without a U, r²SCAN+rVV10 can turn an insulating oxide or halide with moments into a metal.", "r²SCAN+rVV10 can give a metal moments that are too large, or that the real one lacks, and can choose the wrong order."], "caution": "The crystal's structure or ground state is in some doubt; see the notes after the results.", "structure": {"cell": {"a": 15.478, "b": 6.951, "c": 9.876, "beta": 109.49}, "sites": [["Ba", "2a", 0, 0, 0], ["Ba", "4i", 0.3491, 0, 0.6932], ["Ba", "4i", 0.3447, 0, 0.1478], ["Au", "2b", 0, 0.5, 0], ["I", "2d", 0, 0.5, 0.5], ["I", "4i", 0.1589, 0, 0.8106], ["I", "4i", 0.1814, 0, 0.3422]], "relaxed_in": "r²SCAN+rVV10", "starting_structure": "a calculated one from the Alexandria database"}, "values": {"band_gap_eV": 0.0, "sizes_of_the_largest_moments_within_atomic_spheres_μB": {"Au": 0.1}}, "ground_state": {"method": "r²SCAN+rVV10", "program": "dft", "energy_above_hull_meV_per_atom": 37, "band_gap_eV": 0.0, "band_gap_with_spin_orbit_eV": 0.0, "magnetic_order": "ferromagnetic", "kind_of_order_is_decided_in_this_method": false}, "notes_on_the_results": {"notes": ["Neither spin has a gap at the Fermi level in HSE06.", "The remaining notes are on the crystal's structure and ground state.", "The magnetic order is undecided, since a rougher run with opposed spins, which are slight within the atomic spheres, ended near or below parallel spins and wasn't followed up."]}, "run_times": {"this_property": ["HSE06 single point with band energies (11 atoms, 36 k-points, bands at 10 k-points, spin-polarised): 94 s on 32 vCPUs (Intel Xeon)."]}}